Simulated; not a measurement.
{"formula": "Cr3AlB4", "space_group": "Pmmm", "property": "magnetic moments under pressure", "method": {"name": "r²SCAN, from cells of slightly less and more volume with the shape and atoms relaxed, at 0 K", "program": "dft", "known_error": "In our tests of r²SCAN on three strongly magnetic metals, the net moment's fall with pressure was within 12% of the measured one in two of them, but three times too small in YFe₂, and in 29 crystals whose d ln m/d ln V was 1 or more, another meta-GGA found no magnetic order in half, and typically differed by a factor of two in the rest."}, "notes": ["The remaining notes are on the crystal's structure and ground state.", "r²SCAN can give a metal moments that are too large, or that the real one lacks, and can choose the wrong order."], "caution": "The crystal's structure or ground state is in some doubt; see the notes after the results.", "structure": {"cell": {"a": 2.971, "b": 2.923, "c": 8.041}, "sites": [["Cr", "1a", 0, 0, 0], ["Cr", "2r", 0, 0.5, 0.2988], ["Al", "1d", 0.5, 0, 0.5], ["B", "2s", 0.5, 0, 0.2226], ["B", "2t", 0.5, 0.5, 0.1075]], "relaxed_in": "r²SCAN", "starting_structure": "a measured one from the Crystallography Open Database"}, "values": {"log_moment_slope_with_log_volume": 4.48, "hydrostatic_bulk_modulus_GPa": 221}, "ground_state": {"method": "r²SCAN", "program": "dft", "energy_above_hull_meV_per_atom": 0, "magnetic_order": "antiferromagnetic", "kind_of_order_is_decided_in_this_method": false}, "notes_on_the_results": {"notes": ["With 2% less and more volume (steps of 0.02 in ln V), and the shape and atoms relaxed, in the same magnetic order, the pressure changes by +4.65 and −4.20 GPa, which is a bulk modulus of 221 GPa. Each 1% of volume changes a by 0.38%, b by 0.28% and c by 0.33%.", "The integral of the spin density's size, which is 0.47 μB per atom, changes by −8.82% when squeezed and by +9.12% when stretched, so d ln m/d ln V is 4.48.", "The remaining notes are on the crystal's structure and ground state.", "The magnetic order is undecided, since the lowest states are too close to rank with confidence.", "In its magnetic order, a distortion shifts atoms by up to 0.02 Å, which is averaged out in the structure that is given."]}, "run_times": {"this_property": ["r²SCAN relaxation in a fixed cell, 6 runs (16 atoms, 594 k-points, spin-polarised): from 24 s (2 steps) to 43 s (4 steps) on 16 vCPUs (AMD EPYC), summing to 3.2 min."]}}